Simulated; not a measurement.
{"formula": "C13H8Co2MoO7", "space_group": "P-1", "property": "spin–orbit splittings at the band edges", "method": {"name": "r²SCAN with spin–orbit coupling", "program": "dft", "known_error": "In our tests on 11 semiconductors with no atom heavier than tellurium, r²SCAN's split-off energies were typically 5% under the measured ones (in Carrier and Wei, arXiv:cond-mat/0403409), while its gaps are usually too narrow, and its spin splittings have had only one test against measurement (Sakano et al., arXiv:1205.3005)."}, "notes": ["The bands, and so the gap, were made self-consistent with spin–orbit coupling, with no atom moved.", "The crystal has an inversion, which with time reversal keeps every level twofold, so no band's spins are split.", "Coordinates of k are in the reciprocal axes of the conventional cell."], "caution": "The crystal's structure or ground state is in some doubt; see the notes after the results.", "values": {"r²SCAN_gap_without_the_coupling_eV": 1.58, "r²SCAN_gap_with_the_coupling_eV": 1.58, "valence_top_at": "zone-boundary point k = (0.5, −0.5, 0)", "conduction_bottom_at": "near k = (0.08, 0.25, −0.5)", "valence_spin_splitting_meV": 0, "valence_spin_splitting_coefficient_α_eV_Å": 0, "conduction_spin_splitting_meV": 0, "conduction_spin_splitting_coefficient_α_eV_Å": 0}, "structure": {"cell": {"a": 9.149, "b": 9.423, "c": 9.841, "alpha": 111.17, "beta": 116.45, "gamma": 96.85}, "sites": [["Co", "2i", 0.0581, 0.0227, 0.3015], ["Co", "2i", 0.1859, 0.1986, 0.7767], ["Mo", "2i", 0.0914, 0.9033, 0.5244], ["H", "2i", 0.0156, 0.5406, 0.4077], ["H", "2i", 0.1664, 0.7286, 0.7492], ["H", "2i", 0.2028, 0.6687, 0.3066], ["H", "2i", 0.4336, 0.9754, 0.8503], ["H", "2i", 0.4534, 0.9402, 0.5776], ["H", "2i", 0.4702, 0.6133, 0.684], ["H", "2i", 0.403, 0.4758, 0.1944], ["H", "2i", 0.5365, 0.4525, 0.5895], ["C", "2i", 0.0973, 0.1835, 0.2602], ["C", "2i", 0.1273, 0.6492, 0.4882], ["C", "2i", 0.1644, 0.9131, 0.2135], ["C", "2i", 0.137, 0.3715, 0.8581], ["C", "2i", 0.1792, 0.1303, 0.5576], ["C", "2i", 0.1691, 0.0789, 0.8889], ["C", "2i", 0.2039, 0.7492, 0.6666], ["C", "2i", 0.224, 0.7178, 0.4338], ["C", "2i", 0.3428, 0.2439, 0.6072], ["C", "2i", 0.3467, 0.8797, 0.7211], ["C", "2i", 0.3596, 0.8598, 0.5777], ["C", "2i", 0.41, 0.2787, 0.9207], ["C", "2i", 0.4956, 0.5024, 0.6795], ["O", "2i", 0.121, 0.2869, 0.229], ["O", "2i", 0.1122, 0.4863, 0.9225], ["O", "2i", 0.2258, 0.8398, 0.1478], ["O", "2i", 0.2553, 0.0712, 0.0155], ["O", "2i", 0.335, 0.3916, 0.6259], ["O", "2i", 0.4434, 0.6711, 0.9843], ["O", "2i", 0.4742, 0.2111, 0.6337]], "relaxed_in": "r²SCAN+rVV10", "starting_structure": "a measured one from the Crystallography Open Database"}, "ground_state": {"method": "r²SCAN+rVV10", "program": "dft", "energy_above_hull_meV_per_atom": 343, "magnetic_order": "none"}, "notes_on_the_results": {"notes": ["Without the coupling, neither edge is a threefold level that lies clear of the other bands, so no split-off energy is given.", "The remaining notes are on the crystal's structure and ground state.", "Its volume ends 6% smaller than in the measured structure from which it began. The calculation leaves out thermal and zero-point expansion.", "In our tests on crystals of molecules, so narrow a gap in r²SCAN+rVV10 was typically 40 to 50% narrower than HSE06's."]}, "run_times": {"this_property": ["r²SCAN single point, 2 runs (62 atoms): 22 s (3×3×3 k-mesh) and 55 s (4×4×4 k-mesh) on 16 vCPUs (Intel Xeon).", "r²SCAN single point with band energies, 2 runs (62 atoms, 3×3×3 k-mesh): 64 s (bands at 69 k-points) and 80 s (bands at 96 k-points) on 16 vCPUs (Intel Xeon).", "r²SCAN+SOC single point with band energies (62 atoms, 3×3×3 k-mesh, with a search for the band edges over many further k-points): 81 s on 16 vCPUs (Intel Xeon).", "Together these used 81 vCPU-minutes."]}}